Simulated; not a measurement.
{"formula": "Ba2Ag3AuZn4", "space_group": "P-4m2", "property": "electric field gradients and quadrupole couplings", "method": {"name": "r²SCAN", "program": "our DFT code", "known_error": "These runs use's own PAW data, which differ from the ground state's."}, "notes": ["The gradients are for atoms at rest. Vzz is the tensor's principal value of largest size. A coupling is the size of eQVzz/h, for the isotope's tabulated quadrupole moment Q (Stone, IAEA, INDC(NDS)-0833, 2021). A site's number counts its element's sites in the structure's order.", "Spin–orbit coupling is left out, which can move the gradients at and beside Au. In our tests it moved some heavy elements' by next to nothing, and Bi's in Bi₂Se₃ by over half."], "caution": "Some of these results are doubtful; see the notes after them.", "values": {"sites": {"Ba": {"Vzz_1e21_V_per_m2": 2.01, "asymmetry": 0.92, "isotope": "137Ba", "quadrupole_coupling_size_MHz": 11.5, "highest_NQR_line_MHz": 6.5}, "Ag1": {"Vzz_1e21_V_per_m2": 9.3, "asymmetry": 0.0}, "Ag2": {"Vzz_1e21_V_per_m2": -1.85, "asymmetry": 0.08}, "Au": {"Vzz_1e21_V_per_m2": 24.5, "asymmetry": 0.0, "Vzz_axis": "along c", "isotope": "197Au", "quadrupole_coupling_size_MHz": 324, "highest_NQR_line_MHz": 162}, "Zn1": {"Vzz_1e21_V_per_m2": 4.48, "asymmetry": 0.0, "isotope": "67Zn", "quadrupole_coupling_size_MHz": 13.2, "highest_NQR_line_MHz": 3.96}, "Zn2": {"Vzz_1e21_V_per_m2": 4.73, "asymmetry": 0.0, "isotope": "67Zn", "quadrupole_coupling_size_MHz": 13.9, "highest_NQR_line_MHz": 4.18}, "Zn3": {"Vzz_1e21_V_per_m2": 1.1, "asymmetry": 0.18, "isotope": "67Zn", "quadrupole_coupling_size_MHz": 3.25, "highest_NQR_line_MHz": 0.969}}}, "structure": {"cell": {"a": 4.789, "c": 10.069}, "sites": [["Ba", "2g", 0, 0.5, 0.2464], ["Ag", "1a", 0, 0, 0], ["Ag", "2g", 0, 0.5, 0.6185], ["Au", "1b", 0.5, 0.5, 0], ["Zn", "1c", 0.5, 0.5, 0.5], ["Zn", "1d", 0, 0, 0.5], ["Zn", "2g", 0, 0.5, 0.8846]], "relaxed_in": "r²SCAN", "starting_structure": "a calculated one from the Alexandria database"}, "ground_state": {"method": "r²SCAN", "program": "our DFT code", "energy_above_hull_meV_per_atom": 55, "magnetic_order": "none"}, "repeats": [{"of": "a calculation of field gradients", "report": ["Electric field gradients at Au, by VASP in r²SCAN, for the crystal at rest. Vzz is the tensor's principal value of largest size, in 10²¹ V/m², and η its asymmetry. C_Q is the size of eQVzz/h, for ¹⁹⁷Au, which has spin 3/2 and Q = +547 mb. Every atom is held where it was in our DFT code's calculation of the field gradients.", "Au: Vzz = +25.5 along c and η = 0, so ¹⁹⁷Au has C_Q = 337 MHz and its NQR line at 168 MHz.", "Vzz at other sites: Ba +1.89 (with η = 0.93, so of unsure sign), Ag1 +9.00, Ag2 −1.67, Zn1 +3.89, Zn2 +4.11, Zn3 +0.87.", "Spin–orbit coupling is left out, which can move the gradients at and beside Au.", "The number of sites follows from the structure, which the repeat holds, so it isn't checked.", "In our repeats of about 150 crystals, VASP's gradients of over 10²¹ V/m² at Os to Hg differed in size from those of our DFT code by a median 19%, and were the larger four times in five."]}], "notes_on_the_results": {"notes": ["By Löwdin's projections in our DFT code, Au's d orbitals hold 9.76 electrons, and dxy + dx²−y² − (dxz + dyz)/2 − dz² is 0.00, with z along the axis of Vzz. These counts move charge from anions to cations, so they compare only between sites with like neighbours, and to about 0.03 electron. A positive imbalance makes Vzz more positive, but uneven p orbitals, which aren't counted, often outweigh it.", "The gradient at Au is less sure than the known error says. Those of linear gold(I) were 11 to 38% too small, and those of square-planar gold(III) up to 1.9 mm/s off, most of all where the measured one is near zero.", "At Ba, Ag1, Ag2, Zn1, Zn2 and Zn3, a coarser mesh of k-points may change the gradient by up to a quarter, or by 0.04 × 10²¹ V/m² where it is small.", "Where the asymmetry is near 1, Vzz's sign and axis say little."]}, "run_times": {"this_property": ["Our DFT code, r²SCAN single point with electric field gradients (10 atoms, 1,690 k-points): 45 s on 4 vCPUs (AMD EPYC).", "Our DFT code, r²SCAN single point with electric field gradients on a coarser k-mesh as a check (10 atoms, 784 k-points): 70 s on 4 vCPUs (Intel Xeon).", "Our DFT code, r²SCAN single point (10 atoms, 384 k-points): 51 s on 4 vCPUs (AMD EPYC).", "Together these used 11 vCPU-minutes."]}}